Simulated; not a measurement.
{"formula": "Cd3(CO3)(SeO3)(OH)2", "space_group": "Pnma", "property": "relaxed structure and formation energy", "method": {"name": "r²SCAN+rVV10", "program": "dft", "known_error": "On molecular and organic crystals with hydrogen in our tests, none with a Hubbard U, it put 14 formation energies 0.1 eV per atom below their measured enthalpies, and made volumes 5% too small, on average. Its competing phases and elements may have used any of our builds. Put on one zero, their energies agreed within 0.13 meV per atom in nine of ten, but about one magnetic run in fifty ended in another state."}, "notes": ["A learned potential took the relaxation's first steps, and DFT finished it. No distortion of lower symmetry was looked for, except any that an order of spins or orbitals brings, so the crystal may be unstable against one.", "The hull is built from a list of measured and predicted phases of these elements, in the same method. Most of those were relaxed by a learned potential and then loosely by DFT, which in a few left the potential's cell as it was.", "A label such as Cd1 counts that element's sites, in the structure's order.", "Our list of phases has no other structure of this formula, so none was compared.", "The gap in r²SCAN+rVV10 is typically 20 to 30% too narrow, by our tests."], "structure": {"cell": {"a": 6.519, "b": 10.455, "c": 10.305}, "sites": [["Cd", "4c", 0.2547, 0.25, 0.1237], ["Cd", "8d", 0.0288, 0.5456, 0.3323], ["H", "8d", 0.1391, 0.0087, 0.0927], ["C", "4c", 0.1253, 0.25, 0.8518], ["Se", "4c", 0.2498, 0.25, 0.4751], ["O", "4c", 0.0468, 0.25, 0.7367], ["O", "4c", 0.3828, 0.25, 0.3346], ["O", "8d", 0.0738, 0.1293, 0.4594], ["O", "8d", 0.1622, 0.1435, 0.9095], ["O", "8d", 0.2078, 0.0362, 0.1709]], "relaxed_in": "r²SCAN+rVV10", "before_relaxation": {"source": "a measured one from the Crystallography Open Database", "space_group": "Pnma", "cell": {"a": 6.582, "b": 10.448, "c": 10.4}, "sites": [["Cd", "4c", 0.2472, 0.25, 0.1276], ["Cd", "8d", 0.0294, 0.5445, 0.3314], ["H", "8d", 0.1443, 0.0116, 0.0998], ["C", "4c", 0.1265, 0.25, 0.8508], ["Se", "4c", 0.247, 0.25, 0.4744], ["O", "4c", 0.0459, 0.25, 0.7376], ["O", "4c", 0.3796, 0.25, 0.3354], ["O", "8d", 0.0748, 0.1299, 0.4593], ["O", "8d", 0.1629, 0.1444, 0.908], ["O", "8d", 0.2093, 0.0361, 0.1716]]}}, "values": {"formation_energy_eV_per_atom": -1.304, "energy_above_hull_meV_per_atom": 0, "cohesive_energy_eV_per_atom": 4.1, "band_gap_eV": 3.72, "gap_is_direct": true, "least_direct_gap_eV": 3.72, "density_g_per_cm3": 5.28, "volume_Å3_per_atom": 11.71, "magnetic_order": "none", "dimensions_of_bonding": 3, "is_polar": false, "nearest_neighbours_Å": {"H–O": 0.97, "C–O": 1.29, "Se–O": 1.69, "Cd–O": 2.2}, "neighbours": {"Cd1": "8 O at 2.31 to 2.58 Å", "Cd2": "6 O at 2.20 to 2.41 Å [CdO₆ octahedron, angles 77 to 109°; 1 more O at 2.97 Å]", "H": "1 O at 0.97 Å, facing 1 O at 2.36 Å (O–H···O 117°)", "C": "3 O at 1.29 Å", "Se": "3 O (1 at 1.69 and 2 at 1.71 Å) [SeO₃ trigonal pyramid]", "O1 and O4": "1 C at 1.29 Å and 2 Cd at 2.31 to 2.54 Å", "O2": "1 Se at 1.69 Å and 2 Cd at 2.33 and 2.46 Å", "O3": "1 Se at 1.71 Å and 3 Cd (1 at 2.27, 1 at 2.41 and 1 at 2.58 Å)", "O5": "1 H at 0.97 Å and 3 Cd (1 at 2.20, 1 at 2.26 and 1 at 2.31 Å)"}, "shortest_distances_of_other_pairs_Å": {"Cd–Cd": 3.6}, "lowest_mixture_of_other_formulas": [{"formula": "CdCO3", "space_group": "R-3c", "share_of_atoms": 0.333, "formation_energy_eV_per_atom": -1.547, "structure_is_from": "the Materials Project"}, {"formula": "Cd(OH)2", "space_group": "Cm", "share_of_atoms": 0.333, "formation_energy_eV_per_atom": -1.19, "structure_is_from": "the Materials Project"}, {"formula": "CdSeO3", "space_group": "Pnma", "share_of_atoms": 0.333, "formation_energy_eV_per_atom": -1.171, "structure_is_from": "the Materials Project"}], "energy_above_that_mixture_meV_per_atom": -2}, "measured": ["Measured at an unlisted temperature: a = 6.582 Å, b = 10.448 Å and c = 10.400 Å (Johnston and Harrison, Zeitschrift für anorganische und allgemeine Chemie 628, 2063, 2002; COD 1531669). The relaxed volume is 1.8% smaller. In the measured cell, the relaxed fractional coordinates put every atom within 0.09 Å of its measured place.", "Measured: volume 11.92 Å³/atom (diffraction)."], "notes_on_the_results": {"notes": ["Through its 8 O, Cd1 shares edges with 4 Cd, 1 C and 1 Se, and corners with 4 Cd and 2 Se. Through its 6 O, Cd2 shares edges with 3 Cd, and corners with 4 Cd (Cd–O–Cd 111 to 136°), 2 C and 2 Se. Through its 3 O, C shares an edge with 1 Cd, and corners with 4 Cd. Through its 3 O, Se shares an edge with 1 Cd, and corners with 6 Cd.", "The formation energy is relative to hcp Cd, H₂ molecules, graphite, trigonal Se and O₂ molecules.", "The relaxed crystal is itself among the listed phases, one from the Materials Project, and the Materials Project or the COD lists a sample in its space group.", "No moments survive from a start with parallel spins.", "The band gap is direct, at Γ. The valence bands are as high at a point near k = (0, 0, 0.33), to within 0.01 eV. Here k is in the reciprocal axes of the conventional cell."]}, "run_times": {"relaxation_and_ground_state": ["The learned potential PET-MAD, first guess at the structure, which DFT may not use (60 atoms): 21 s on 4 vCPUs (Intel Xeon).", "r²SCAN+rVV10 single point, 2 runs (60 atoms): 13 s (54 k-points) and 19 s (16 k-points, spin-polarised) on 16 vCPUs.", "r²SCAN+rVV10 relaxation (60 atoms, 16 k-points, 9 steps): 22 s on 16 vCPUs (AMD EPYC).", "r²SCAN+rVV10 single point with band energies, 2 runs (60 atoms, 16 k-points): 19 s (bands at 11 k-points) and 47 s (bands at 48 k-points) on 16 vCPUs (AMD EPYC).", "Together these used 33 vCPU-minutes."]}}